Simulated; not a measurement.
{"formula": "HfTiV4", "space_group": "F-43m", "property": "relaxed structure and formation energy", "method": {"name": "r²SCAN", "program": "dft", "known_error": "On magnetic metals in our tests, it missed measured formation enthalpies by 0.08 eV per atom and volumes by 2% on average. Its competing phases and elements may have used any of our builds. Put on one zero, their energies agreed within 0.13 meV per atom in nine of ten, but about one magnetic run in fifty ended in another state."}, "notes": ["A learned potential took the relaxation's first steps, and DFT finished it. No distortion of lower symmetry was looked for, except any that an order of spins or orbitals brings, so the crystal may be unstable against one.", "The values with spin–orbit coupling rest on a further run, with no atom moved and the spins started along c. All the others leave it out.", "The hull is built from a list of measured and predicted phases of these elements, in the same method. Most of those were relaxed by a learned potential and then loosely by DFT, which in a few left the potential's cell as it was.", "In our tests the cohesive energies of 22 transition metals missed by 0.4 eV per atom on average, and a compound carries its elements' errors in proportion.", "The states at the Fermi level are averaged over about 0.1 eV.", "The formation energy is relative to hcp Hf, ω-Ti (lower in r²SCAN than its usual form) and bcc V.", "Our list of phases has no other structure of this formula, so none was compared.", "r²SCAN can give a metal moments that are too large, or that the real one lacks, and can choose the wrong order."], "caution": "Some of these results are doubtful; see the notes after them.", "values": {"formation_energy_eV_per_atom": 0.074, "energy_above_hull_meV_per_atom": 82, "cohesive_energy_eV_per_atom": 4.88, "band_gap_eV": 0.0, "states_at_fermi_level_per_eV_per_atom": 1.32, "unenhanced_sommerfeld_coefficient_mJ_per_K2_per_mol_of_atoms": 3.1, "density_g_per_cm3": 7.42, "volume_Å3_per_atom": 16.05, "magnetic_order": "antiferromagnetic", "kind_of_order_is_decided_in_this_method": false, "net_moment_μB_per_formula_unit": 0.0, "formation_energy_with_spin_orbit_eV_per_atom": 0.071, "band_gap_with_spin_orbit_eV": 0.0, "states_at_fermi_level_with_spin_orbit_per_eV_per_atom": 1.31, "dimensions_of_bonding": 3, "is_polar": false, "nearest_neighbours_Å": {"V–V": 2.57, "Hf–V": 3.02, "Ti–V": 3.02}, "neighbours": {"Hf": "12 V at 3.02 Å and 4 Ti at 3.15 Å", "Ti": "12 V at 3.02 Å and 4 Hf at 3.15 Å", "V": "6 V (3 at 2.57 and 3 at 2.58 Å), 3 Hf at 3.02 Å and 3 Ti at 3.02 Å [icosahedron]"}, "lowest_mixture_of_other_formulas": [{"formula": "TiV2", "space_group": "I4/mmm", "share_of_atoms": 0.5, "formation_energy_eV_per_atom": -0.016, "structure_is_from": "Alexandria"}, {"formula": "V", "share_of_atoms": 0.333}, {"formula": "Hf", "share_of_atoms": 0.167}], "energy_above_that_mixture_meV_per_atom": 82}, "structure": {"cell": {"a": 7.276}, "sites": [["Hf", "4a", 0, 0, 0], ["Ti", "4c", 0.25, 0.25, 0.25], ["V", "16e", 0.6253, 0.6253, 0.6253]], "relaxed_in": "r²SCAN", "before_relaxation": {"source": "a calculated one from the Alexandria database", "space_group": "F-43m", "cell": {"a": 7.214}, "sites": [["Hf", "4a", 0, 0, 0], ["Ti", "4c", 0.25, 0.25, 0.25], ["V", "16e", 0.6252, 0.6252, 0.6252]]}}, "notes_on_the_results": {"notes": ["The magnetic order is undecided, since the lowest states are too close to rank with confidence.", "In its magnetic order, a distortion strains the crystal by up to 1.1% and shifts atoms by up to 0.03 Å, which is averaged out in the structure that is given."]}, "run_times": {"relaxation_and_ground_state": ["The learned potential PET-OMat, first guess at the structure, which DFT may not use (6 atoms): 9 s on 4 vCPUs (AMD EPYC).", "r²SCAN single point, 16 runs: from 9 s (6 atoms, 7×7×7 k-mesh, light settings) to 2.1 min (6 atoms, 1,024 k-points, spin-polarised) on 4 vCPUs (Intel Xeon), summing to 10 min.", "r²SCAN single point, 3 runs (12 atoms, spin-polarised): from 30 s (512 k-points) to 90 s (256 k-points, light settings) on 16 vCPUs (Intel Xeon), summing to 3.2 min.", "r²SCAN relaxation, 2 runs (6 atoms, spin-polarised): 34 s (432 k-points, 4 steps) and 39 s (7×7×7 k-mesh, 6 steps) on 4 vCPUs (Intel Xeon).", "r²SCAN relaxation, 2 runs (spin-polarised): 55 s (12 atoms, 242 k-points, 6 steps) and 55 s (6 atoms, 432 k-points, 9 steps) on 16 vCPUs (Intel Xeon).", "r²SCAN single point, 3 runs (spin-polarised): from 83 s (6 atoms, 5×5×5 k-mesh) to 7.2 min (12 atoms, 216 k-points, light settings) on 4 vCPUs (Intel Xeon), summing to 14 min.", "r²SCAN single point (12 atoms, 216 k-points, spin-polarised, light settings): 56 s on 16 vCPUs (Intel Xeon).", "r²SCAN single point with band energies (12 atoms, 512 k-points, bands at 150 k-points, spin-polarised): 30 s on 16 vCPUs (AMD EPYC).", "r²SCAN single point with density of states (12 atoms, 108 k-points, 864-point k-mesh for the density of states, spin-polarised): 31 s on 16 vCPUs (Intel Xeon).", "r²SCAN+SOC single point with density of states (12 atoms, 108 k-points, 864-point k-mesh for the density of states): 3.1 min on 16 vCPUs (Intel Xeon).", "Together these used 4.4 vCPU-hours."]}}